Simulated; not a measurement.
{"formula": "Y2MgBi", "space_group": "P4/mmm", "property": "electric field gradients and quadrupole couplings", "method": {"name": "r²SCAN+rVV10", "program": "dft", "known_error": "In our tests on 74 crystals, none a known magnet or with a U, 83 quadrupole couplings lay typically 10% from the measured ones, but small ones can be far off, and in four salts with nearly degenerate d orbitals Fe's Mössbauer splittings were mostly 1.6 to 3 times too large."}, "notes": ["The gradients are for atoms at rest. Vzz is the tensor's principal value of largest size. A coupling is the size of eQVzz/h, for the isotope's tabulated quadrupole moment Q (Stone, IAEA, INDC(NDS)-0833, 2021, and for Bi arXiv:2503.19488). The gradients are calculated with harder PAW data than usual, which can change the gradients at elements other than Bi by about a tenth.", "Spin–orbit coupling is left out, which can move the gradients at and beside Bi. In our tests it moved some heavy elements' by next to nothing, and Bi's in Bi₂Se₃ by over half.", "The gradients are those of the magnetic state, whose order, uneven filling of the orbitals or slight distortion can give a site a gradient or an asymmetry that the structure's symmetry forbids. Where it makes a site's atoms differ, the largest is given. An NQR line leaves out the hyperfine field of that order, which would split it.", "The remaining notes are on the crystal's structure and ground state.", "r²SCAN+rVV10 can give a metal moments that are too large, or that the real one lacks, and can choose the wrong order."], "caution": "Some of these results are doubtful; see the notes after them.", "values": {"sites": {"Y": {"Vzz_1e21_V_per_m2": -0.57, "asymmetry": 0.2}, "Mg": {"Vzz_1e21_V_per_m2": 1.71, "asymmetry": 0.01, "isotope": "25Mg", "quadrupole_coupling_size_MHz": 8.23, "highest_NQR_line_MHz": 2.47}, "Bi": {"Vzz_1e21_V_per_m2": 37.8, "asymmetry": 0.01, "Vzz_axis": "along c (towards a neighbouring Mg)", "isotope": "209Bi", "quadrupole_coupling_size_MHz": 385, "highest_NQR_line_MHz": 64.2}}}, "structure": {"cell": {"a": 4.039, "c": 6.73}, "sites": [["Y", "2g", 0, 0, 0.2543], ["Mg", "1c", 0.5, 0.5, 0], ["Bi", "1d", 0.5, 0.5, 0.5]], "relaxed_in": "r²SCAN+rVV10", "starting_structure": "a calculated one from the Alexandria database"}, "ground_state": {"method": "r²SCAN+rVV10", "program": "dft", "energy_above_hull_meV_per_atom": 80, "magnetic_order": "antiferromagnetic"}, "notes_on_the_results": {"notes": ["By Löwdin's projections, Bi's p orbital along the axis of Vzz holds 1.30 electrons, and the two across it 1.33 each on average. These counts move charge from anions to cations, so they compare only between sites with like neighbours, and to about 0.03 electron. In our tests an imbalance of under 0.2 electron followed the gradient poorly.", "At Y and Mg, a coarser mesh of k-points may change the gradient by up to a quarter, or by 0.04 × 10²¹ V/m² where it is small."]}, "run_times": {"this_property": ["r²SCAN+rVV10 single point with electric field gradients, 2 runs (8 atoms, spin-polarised, 800 eV cutoff): 91 s (840 k-points) and 4.1 min (1,680 k-points) on 16 vCPUs (Intel Xeon).", "r²SCAN+rVV10 single point (8 atoms, 1,152 k-points, spin-polarised): 68 s on 16 vCPUs (Intel Xeon).", "Together these used 1.8 vCPU-hours."]}}